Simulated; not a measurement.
{"formula": "BaCaS2", "space_group": "R-3m", "property": "lattice thermal conductivity", "of": {"temperature_K": 300}, "method": {"name": "the phonons' Boltzmann equation with three-phonon, four-phonon and isotope scattering, and wave-like tunnelling between branches, on forces from r²SCAN+rVV10", "program": "The DFT code, phono3py 4.13 and FourPhonon 1.3, with our own scripts for the force constants", "known_error": "In our test of r²SCAN near 300 K on 44 crystals that are bonded in three dimensions, it lay typically 13% above single crystals' measured values and 50% above polycrystals', and one in ten was off by a factor of 2."}, "notes": ["Ba and Ca are ordered here on sites with like surroundings, over which a real sample may mix them at random. The conductivity is the ordered model's. Scattering by disorder is left out, so the disordered alloy's may be several times lower, above all where it mixes unlike masses.", "The conductivity is a mean over directions, for the perfect lattice as it is at 0 K, whether or not that survives to this temperature.", "The force constants were fitted to the forces in 108 randomly displaced supercells, with Born charges found by perturbation theory with r²SCAN.", "The strongest bonds set the cubic forces' share, which says little of a loosely held atom.", "The carriers' medians are weighted by the heat that each mode carries, and that of the free path needn't be the product of the other two. These medians follow whichever modes still carry the heat, so more scattering can raise them.", "Branches are counted from the lowest at each wavevector.", "The phonons' mesh has 3,249 wavevectors, and a listed mode's share of the heat is that of all its equivalent wavevectors together. The modes nearest Γ also stand for the longer waves that the mesh misses, so their shares, and those of the lowest frequencies, depend on the mesh.", "Tunnelling between branches is in the conductivity, and is left out of the shares of the heat and of the medians.", "The grains' walls are taken to scatter every phonon. The values by axis within one grain include tunnelling.", "Wavevectors q are in the reciprocal axes of the conventional cell.", "The remaining notes are on the crystal's structure and ground state.", "The gap in r²SCAN+rVV10 is typically 20 to 30% too narrow, by our tests."], "values": {"conductivity_W_per_m_K": 5.0, "conductivity_by_axis_W_per_m_K": {"a": 5.2, "b": 5.2, "c": 4.6}, "isotopically_pure_conductivity_W_per_m_K": 5.0, "conductivity_in_100_nm_grains_W_per_m_K": 3.4, "conductivity_by_axis_within_one_100_nm_grain_W_per_m_K": {"a": 3.8, "b": 3.8, "c": 2.5}, "frequency_below_which_heat_is_carried_in_100_nm_grains_cm-1": {"50%": 74, "90%": 181}, "percent_of_heat_by_the_lowest_three_branches_in_100_nm_grains": 69, "lattice_thermal_diffusivity_mm2_per_s": 3.5, "isochoric_heat_capacity_MJ_per_m3_K": 1.42, "heat_carriers": {"median_free_path_nm": 28, "median_speed_km_per_s": 2.4, "median_lifetime_ps": 12, "percent_of_heat_capacity_that_carries_half_the_heat": 2.2}, "frequency_below_which_heat_is_carried_cm-1": {"50%": 58, "90%": 164}, "percent_of_heat_by_frequency_cm-1": {"0 to 25": 14, "25 to 50": 28, "50 to 75": 22, "75 to 100": 12, "100 to 125": 4, "125 to 150": 7, "150 to 175": 6, "175 to 200": 2, "200 to 225": 2, "over 225": 3}, "percent_of_heat_by_branch": {"1": 33, "2": 21, "3": 24, "4": 6, "5": 6, "6": 3, "7 to 12": 7}, "modes_that_carry_the_most_heat": [{"branch": 1, "at": "q = (0, 1/19, 1/3)", "equivalent_wavevectors": 6, "frequency_cm-1": 19, "speed_km_per_s": 2.7, "lifetime_ps": 160, "percent_of_heat": 2.7}, {"branch": 1, "at": "q = (1/19, 1/19, 2/3)", "equivalent_wavevectors": 12, "frequency_cm-1": 34, "speed_km_per_s": 2.4, "lifetime_ps": 140, "percent_of_heat": 2.7}, {"branch": 3, "at": "q = (0, 0, 1/3)", "equivalent_wavevectors": 2, "frequency_cm-1": 26, "speed_km_per_s": 5.0, "lifetime_ps": 100, "percent_of_heat": 2.5}, {"branch": 1, "at": "q = (1/19, 0, 1/3)", "equivalent_wavevectors": 6, "frequency_cm-1": 19, "speed_km_per_s": 2.6, "lifetime_ps": 140, "percent_of_heat": 2.3}, {"branch": 3, "at": "q = (1/19, 0, 0)", "equivalent_wavevectors": 6, "frequency_cm-1": 24, "speed_km_per_s": 5.1, "lifetime_ps": 33, "percent_of_heat": 2.0}, {"branch": 1, "at": "q = (1/19, 1/19, 0)", "equivalent_wavevectors": 6, "frequency_cm-1": 21, "speed_km_per_s": 2.5, "lifetime_ps": 160, "percent_of_heat": 1.9}, {"branch": 3, "at": "q = (0, 1/19, 1/3)", "equivalent_wavevectors": 6, "frequency_cm-1": 36, "speed_km_per_s": 4.9, "lifetime_ps": 32, "percent_of_heat": 1.7}, {"branch": 2, "at": "q = (1/19, 0, 1/3)", "equivalent_wavevectors": 6, "frequency_cm-1": 19, "speed_km_per_s": 2.9, "lifetime_ps": 89, "percent_of_heat": 1.7}], "heat_capacity_weighted_anharmonic_linewidth_percent_of_frequency": 1.6, "cubic_forces_at_classical_thermal_displacements_percent_of_harmonic": 18, "four_phonon_percent_of_heat_carrying_phonons_scattering": 7, "tunnelling_percent_of_conductivity": 2}, "structure": {"cell": {"a": 4.254, "c": 21.043}, "sites": [["Ba", "3a", 0, 0, 0], ["Ca", "3b", 0, 0, 0.5], ["S", "6c", 0, 0, 0.2408]], "relaxed_in": "r²SCAN+rVV10", "starting_structure": "a calculated one from the Alexandria database"}, "ground_state": {"method": "r²SCAN+rVV10", "program": "dft", "energy_above_hull_meV_per_atom": 50, "magnetic_order": "none"}, "notes_on_the_results": {"notes": ["The conductivity would be 8% higher without four-phonon scattering, and 1% lower in the relaxation-time approximation.", "Our own correction for the longest sound waves, which phono3py's mesh samples poorly, gives 7% of the conductivity.", "By the fitted force constants, the lowest optical mode at Γ is 110 cm⁻¹, moving the atoms mostly perpendicular to c, with 43% of its kinetic energy on Ca, 40% on Ba and 17% on S; and the lowest mode of the waves that double the cell, at q = (0, 0, 3/2), is 59 cm⁻¹, moving the atoms mostly perpendicular to c, with 91% of its kinetic energy on Ba. A mode can be low because its atoms are heavy, so these shares needn't show which atom is held most loosely.", "A separate calculation of its harmonic spectrum, by frozen waves, found no imaginary mode at its own wavevectors."]}, "run_times": {"this_property": ["Drawing of randomly displaced supercells: 1 s on 4 vCPUs (Intel Xeon).", "r²SCAN+rVV10 single point, 68 runs: from 5 s (24 atoms, 12 k-points) to 16 s (32 atoms, 18 k-points) on 16 vCPUs (AMD EPYC), summing to 9.3 min.", "r²SCAN+rVV10 single point, 44 runs: from 7 s (16 atoms, 2×2×2 k-mesh) to 19 s (28 atoms, 2×2×2 k-mesh) on 4 vCPUs (AMD EPYC), summing to 9.5 min.", "r²SCAN DFPT permittivity and Born charges with their ground state (4 atoms, 196 k-points, further k-points of its own for the field's response): 16 s on 4 vCPUs (AMD EPYC).", "phono3py and FourPhonon, phonon Boltzmann transport with three-phonon scattering and randomly sampled four-phonon processes, after a fit of force constants to given forces (4 atoms, 3,249 three-phonon q-points): 2.4 min on 16 vCPUs (AMD EPYC).", "Together these used 3.8 vCPU-hours."]}}